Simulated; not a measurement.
{"formula": "Ca8MgZn2", "space_group": "C2/m", "property": "relaxed structure and formation energy", "method": {"name": "r²SCAN", "program": "dft", "known_error": "On alloys and other crystals with few anions or none in our tests, it missed measured formation enthalpies by 0.05 eV per atom and volumes by 1.5% on average. Its competing phases and elements may have used any of our builds. Put on one zero, their energies agreed within 0.13 meV per atom in nine of ten, but about one magnetic run in fifty ended in another state."}, "notes": ["A learned potential took the relaxation's first steps, and DFT finished it. No distortion of lower symmetry was looked for, except any that an order of spins or orbitals brings, so the crystal may be unstable against one.", "The hull is built from a list of measured and predicted phases of these elements, in the same method. Most of those were relaxed by a learned potential and then loosely by DFT, which in a few left the potential's cell as it was.", "The states at the Fermi level are averaged over about 0.1 eV.", "A label such as Ca1 counts that element's sites, in the structure's order.", "The formation energy is relative to fcc Ca, hcp Mg and hcp Zn.", "Our list of phases has no other structure of this formula, so none was compared.", "r²SCAN can give a metal moments that are too large, or that the real one lacks, and can choose the wrong order."], "caution": "Some of these results are doubtful; see the notes after them.", "values": {"formation_energy_eV_per_atom": -0.071, "energy_above_hull_meV_per_atom": 42, "cohesive_energy_eV_per_atom": 2.01, "band_gap_eV": 0.0, "states_at_fermi_level_per_eV_per_atom": 0.75, "unenhanced_sommerfeld_coefficient_mJ_per_K2_per_mol_of_atoms": 1.78, "density_g_per_cm3": 2.07, "volume_Å3_per_atom": 34.72, "magnetic_order": "ferromagnetic", "kind_of_order_is_decided_in_this_method": false, "net_moment_μB_per_formula_unit": 0.12, "dimensions_of_bonding": 3, "is_polar": false, "nearest_neighbours_Å": {"Ca–Zn": 3.05, "Ca–Mg": 3.53}, "neighbours": {"Ca1": "3 Zn (2 at 3.08 and 1 at 3.67 Å, the nearest two 80° apart) and 12 Ca at 3.83 to 4.21 Å", "Ca2": "3 Zn (2 at 3.05 and 1 at 3.85 Å, the nearest two 81° apart), 1 Mg at 3.53 Å and 7 Ca at 3.69 to 3.83 Å", "Ca3": "2 Zn at 3.10 Å (80° apart), 2 Mg at 3.61 Å and 8 Ca at 3.66 to 3.98 Å", "Ca4": "1 Zn at 3.60 Å, 10 Ca at 3.66 to 4.21 Å and 2 Mg at 3.96 Å", "Mg": "10 Ca (2 at 3.53, 4 at 3.61 and 4 at 3.96 Å)", "Zn": "9 Ca (6 at 3.05 to 3.10 and 3 at 3.60 to 3.85 Å)"}, "shortest_distances_of_other_pairs_Å": {"Mg–Mg": 3.98, "Zn–Zn": 3.98}, "lowest_mixture_of_other_formulas": [{"formula": "Ca4MgZn", "space_group": "F-43m", "share_of_atoms": 0.545, "formation_energy_eV_per_atom": -0.121, "structure_is_by_analogy": true}, {"formula": "Ca2Zn", "space_group": "I4/mmm", "share_of_atoms": 0.273, "formation_energy_eV_per_atom": -0.171, "structure_is_by_analogy": true}, {"formula": "Ca", "share_of_atoms": 0.182}], "energy_above_that_mixture_meV_per_atom": 42}, "structure": {"cell": {"a": 18.617, "b": 3.984, "c": 10.56, "beta": 102.7}, "sites": [["Ca", "4i", 0.1617, 0, 0.5127], ["Ca", "4i", 0.1718, 0, 0.9096], ["Ca", "4i", 0.3556, 0, 0.8029], ["Ca", "4i", 0.4717, 0, 0.3092], ["Mg", "2a", 0, 0, 0], ["Zn", "4i", 0.2745, 0, 0.2684]], "relaxed_in": "r²SCAN", "before_relaxation": {"source": "a calculated one from the Alexandria database", "space_group": "C2/m", "cell": {"a": 18.42, "b": 3.968, "c": 10.63, "beta": 101.22}, "sites": [["Ca", "4i", 0.1608, 0, 0.5034], ["Ca", "4i", 0.1724, 0, 0.902], ["Ca", "4i", 0.3567, 0, 0.8097], ["Ca", "4i", 0.4713, 0, 0.3142], ["Mg", "2a", 0, 0, 0], ["Zn", "4i", 0.2739, 0, 0.2805]]}}, "notes_on_the_results": {"notes": ["A rougher run with slight opposed spins ended close enough in energy to parallel spins that those may not be the lowest, so the kind of order isn't decided."]}, "run_times": {"relaxation_and_ground_state": ["The learned potential PET-MAD, first guess at the structure, which DFT may not use (11 atoms): 13 s on 4 vCPUs (AMD EPYC).", "r²SCAN single point, 2 runs (11 atoms): 16 s (108 k-points, light settings) and 35 s (24 k-points, spin-polarised) on 4 vCPUs (AMD EPYC).", "r²SCAN single point, 12 runs: from 12 s (11 atoms, 270 k-points) to 87 s (11 atoms, 300 k-points, spin-polarised) on 16 vCPUs (AMD EPYC), summing to 6.2 min.", "r²SCAN relaxation, 3 runs (11 atoms): from 15 s (120 k-points, 6 steps) to 47 s (108 k-points, spin-polarised, 5 steps) on 16 vCPUs (AMD EPYC), summing to 88 s.", "r²SCAN single point with band energies (11 atoms, 300 k-points, bands at 204 k-points, spin-polarised): 5.2 min on 16 vCPUs (Intel Xeon).", "Together these used 3.5 vCPU-hours."]}}